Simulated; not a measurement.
{"formula": "AgSbH2F8", "space_group": "P-1", "property": "spin–orbit splittings at the band edges", "method": {"name": "r²SCAN with spin–orbit coupling", "program": "dft", "known_error": "In our tests on 11 semiconductors with no atom heavier than tellurium, r²SCAN's split-off energies were typically 5% under the measured ones (in Carrier and Wei, arXiv:cond-mat/0403409), while its gaps are usually too narrow, and its spin splittings have had only one test against measurement (Sakano et al., arXiv:1205.3005)."}, "notes": ["The bands, and so the gap, were made self-consistent with spin–orbit coupling, with no atom moved.", "The crystal has an inversion, which with time reversal keeps every level twofold, so no band's spins are split.", "Coordinates of k are in the reciprocal axes of the conventional cell.", "The remaining notes are on the crystal's structure and ground state.", "r²SCAN+rVV10 puts Cu's and Ag's filled d levels too high, so such a compound's gap is typically 1 to 2 eV too narrow, and can close."], "values": {"r²SCAN_gap_without_the_coupling_eV": 2.94, "r²SCAN_gap_with_the_coupling_eV": 2.85, "valence_top_at": "zone-boundary point k = (0, 0.5, 0)", "conduction_bottom_at": "Γ", "valence_spin_splitting_meV": 0, "valence_spin_splitting_coefficient_α_eV_Å": 0, "conduction_spin_splitting_meV": 0, "conduction_spin_splitting_coefficient_α_eV_Å": 0}, "structure": {"cell": {"a": 4.707, "b": 4.752, "c": 7.098, "alpha": 90.98, "beta": 94.48, "gamma": 108.4}, "sites": [["Ag", "1a", 0, 0, 0], ["Sb", "1b", 0, 0, 0.5], ["H", "2i", 0.3255, 0.5833, 0.8235], ["F", "2i", 0.2157, 0.2269, 0.3085], ["F", "2i", 0.2475, 0.7595, 0.5079], ["F", "2i", 0.2527, 0.2499, 0.7027], ["F", "2i", 0.335, 0.6992, 0.9348]], "relaxed_in": "r²SCAN+rVV10", "starting_structure": "a calculated one from the Alexandria database"}, "ground_state": {"method": "r²SCAN+rVV10", "program": "dft", "energy_above_hull_meV_per_atom": 40, "magnetic_order": "none"}, "notes_on_the_results": {"notes": ["Without the coupling, neither edge is a threefold level that lies clear of the other bands, so no split-off energy is given."]}, "run_times": {"this_property": ["r²SCAN single point (12 atoms, 64 k-points): 15 s on 4 vCPUs (Intel Xeon).", "r²SCAN single point (12 atoms, 280 k-points): 12 s on 16 vCPUs (Intel Xeon).", "r²SCAN single point with band energies (12 atoms, 64 k-points, bands at 239 k-points): 9 s on 16 vCPUs (Intel Xeon).", "r²SCAN single point with band energies (12 atoms, 64 k-points, bands at 51 k-points): 16 s on 4 vCPUs (Intel Xeon).", "r²SCAN+SOC single point with band energies (12 atoms, 64 k-points, with a search for the band edges over many further k-points): 15 s on 16 vCPUs (Intel Xeon).", "Together these used 12 vCPU-minutes."]}}